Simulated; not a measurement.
{"formula": "K2BaS12O12", "space_group": "P2/c", "property": "orbital make-up of the electronic states", "method": {"name": "r²SCAN, with Löwdin's projections of the states", "program": "our DFT code", "known_error": "In our tests on 61 crystals, our DFT code and VASP agreed within 0.05 eV on a centre and 1 point on a share nine times in ten, but another choice of orbitals often changes a share by 10 to 60% of itself, and typically moves a centre by 0.1 eV, or by 0.3 for an early metal's d and 0.7 for a metal's p."}, "notes": ["Our DFT code projects the states on free atoms' orbitals, made orthogonal by Löwdin's method, and our own script averages over energy, so counts and shares are approximate.", "A shell's centre is the mean energy of the middle 80% of its filled states, over all its element's atoms, and its marks are the means around their 10% and 90% points. Its count includes its share of the bonds, so a formally empty shell has one too.", "What a shell has below the lowest energy that is counted, as in the 2s bands of N, O and F, is left out, so its count can be short.", "Energies are from the valence-band top, and states are counted down to −12 eV, or −17 for K 3p and Ba 5p. A shell may have gaps between its marks, so its centre is a mean and needn't be a level. Weight in a distant band can pull a mark far out, and the centre too.", "The shares of the highest filled and the lowest empty state are means over any states that are degenerate with them. Those within 0.3 eV can differ, since a flatter band nearby can outweigh that state.", "The rest of the states lies in shells that aren't named, such as most elements' outer s, or in no orbital, as between the atoms. Most metals' empty p shells aren't projected on, so their neighbours' counts and shares take in part of that weight.", "The empty d shell of Ba is projected on for the shares, and not for the counts.", "The d shell of Ba is wide enough to take in part of the neighbours' states, so its weight in the filled states can be too high.", "These states are calculated without spin–orbit coupling, which would split Ba 5p.", "The remaining notes are on the crystal's structure and ground state.", "The gap in r²SCAN is typically 20 to 30% too narrow, by our tests."], "values": {"filled_shells": {"K 3p": {"electrons_per_atom": 6.0, "centre_eV": -11.96, "lower_mark_eV": -12.1, "upper_mark_eV": -11.8}, "Ba 5p": {"electrons_per_atom": 6.0, "centre_eV": -10.82, "lower_mark_eV": -11.2, "upper_mark_eV": -8.6}, "S 3p": {"electrons_per_atom": 3.1, "centre_eV": -3.33, "lower_mark_eV": -7.5, "upper_mark_eV": -0.4}, "O 2p": {"electrons_per_atom": 4.9, "centre_eV": -3.55, "lower_mark_eV": -7.1, "upper_mark_eV": -1.2}}, "shares_within_0.3_eV_of_the_valence_band_top_percent": {"S 3p": 87, "O 2p": 11, "the rest": 2}, "shares_within_0.3_eV_of_the_conduction_band_bottom_percent": {"S 3p": 76, "O 2p": 2, "the rest": 22}, "shares_of_the_highest_filled_state_percent": {"S 3p": 88, "O 2p": 10, "the rest": 2}, "shares_of_the_lowest_empty_state_percent": {"S 3p": 75, "O 2p": 2, "the rest": 23}}, "structure": {"cell": {"a": 11.689, "b": 10.979, "c": 9.188, "beta": 111.74}, "sites": [["K", "2a", 0, 0, 0], ["K", "2f", 0.5, 0.445, 0.25], ["Ba", "2f", 0.5, 0.0146, 0.25], ["S", "4g", 0.1021, 0.3458, 0.9554], ["S", "4g", 0.154, 0.4171, 0.1792], ["S", "4g", 0.1701, 0.2849, 0.3411], ["S", "4g", 0.2481, 0.1047, 0.9264], ["S", "4g", 0.2532, 0.2987, 0.9074], ["S", "4g", 0.3665, 0.273, 0.4597], ["O", "4g", 0.1392, 0.0635, 0.7985], ["O", "4g", 0.2449, 0.0767, 0.08], ["O", "4g", 0.3662, 0.0713, 0.9159], ["O", "4g", 0.3737, 0.188, 0.5841], ["O", "4g", 0.407, 0.3965, 0.5103], ["O", "4g", 0.4176, 0.2283, 0.3468]], "relaxed_in": "r²SCAN", "starting_structure": "a measured one from the Crystallography Open Database"}, "ground_state": {"method": "r²SCAN", "program": "our DFT code", "energy_above_hull_meV_per_atom": 47, "magnetic_order": "none"}, "notes_on_the_results": {"notes": ["The highest energy at which K 3p holds most of the states is −11.79 eV, and the next band begins 0.40 eV above that. The highest energy at which Ba 5p holds most of the states is −10.84 eV, with no empty range between that and the next filled states."]}, "run_times": {"this_property": ["Our DFT code, r²SCAN single point with density of states, 2 runs (54 atoms, 3×3×3 k-mesh, 175-point k-mesh for the density of states): 2.7 min each on 16 vCPUs (AMD EPYC).", "Of these, the runs added for the analysis of the shells (methods run: r²SCAN) used 43 vCPU-minutes.", "Of these, the runs added for the analysis of the band edges (methods run: r²SCAN) used 43 vCPU-minutes.", "A calculation may also rest on runs that weren't added for it."]}}